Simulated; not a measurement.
{"formula": "CsK4Cl5", "space_group": "Immm", "property": "band gap", "method": {"name": "HSE06, without phonons or spin–orbit coupling, but for the values that name the coupling", "program": "dft"}, "notes": ["Coordinates of k are in the reciprocal axes of the conventional cell."], "structure": {"cell": {"a": 4.476, "b": 6.444, "c": 22.667}, "sites": [["Cs", "2a", 0, 0, 0], ["K", "4i", 0, 0, 0.2058], ["K", "4i", 0, 0, 0.3977], ["Cl", "2d", 0.5, 0, 0.5], ["Cl", "4j", 0.5, 0, 0.1124], ["Cl", "4j", 0.5, 0, 0.3022]], "relaxed_in": "r²SCAN+rVV10", "starting_structure": "a calculated one from the Alexandria database"}, "values": {"band_gap_eV": 6.3, "gap_type": "indirect", "valence_top_at": "zone-boundary point k = (0.5, 0, 0.5)", "conduction_bottom_at": "Γ", "least_direct_gap_eV": 6.34, "least_direct_gap_at": "Γ", "band_gap_with_spin_orbit_eV": 6.28}, "ground_state": {"method": "r²SCAN+rVV10", "program": "dft", "energy_above_hull_meV_per_atom": 27, "band_gap_eV": 5.51, "magnetic_order": "none"}, "notes_on_the_results": {"notes": ["The gap with spin–orbit coupling is HSE06's, less the 0.02 eV that the coupling takes from the gap in r²SCAN on this structure."], "on_the_method": {"known_error": "In our tests on 19 halides to which it gave over 6 eV, HSE06 was 2 eV narrower than the measured gap on average."}}, "run_times": {"this_property": ["HSE06 single point with band energies (10 atoms, 15 k-points, bands at 5 k-points): 12 s on 16 vCPUs (Intel Xeon).", "r²SCAN single point, 2 runs (10 atoms): 6 s (25 k-points) and 19 s (120 k-points) on 4 vCPUs (Intel Xeon).", "r²SCAN single point with band energies, 2 runs (10 atoms, 25 k-points): 11 s (bands at 9 k-points) and 20 s (bands at 52 k-points) on 4 vCPUs (Intel Xeon).", "r²SCAN+SOC single point with band energies (10 atoms, 25 k-points, with a search for the band edges over many further k-points): 15 s on 16 vCPUs (Intel Xeon).", "Together these used 11 vCPU-minutes.", "Of these, the runs added for a study of the band edges with spin–orbit coupling (methods run: r²SCAN, r²SCAN+SOC) used 7.7 vCPU-minutes.", "A calculation may also rest on runs that weren't added for it."]}}